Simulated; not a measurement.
{"material": "amorphous Ge₃₃Se₅₉Te₈", "nominal_atomic_percent": {"Ge": 33.0, "Se": 59.0, "Te": 8.0}, "how_its_cells_were_made": "A learned potential (a NEP) cooled 6 melts of about 100 atoms (starting temperature 1200 K) at 0.7 K/ps, under 0.3 GPa, and another, PET-MAD, annealed them. VASP, in r²SCAN+rVV10 without spin, then relaxed each glass's atoms and volume at 0 K. The melts were cooled under a load, which was chosen to bring six trial glasses near their measured densities. So fast a quench leaves more disorder than a real glass has, and the composition may really crystallise or unmix.", "cell": "Number 4 of 6. One cell's values scatter about the glass's.", "atoms_in_the_cell": {"Ge": 33, "Se": 59, "Te": 8}, "structure": {"method": "A learned potential's quench, last relaxed in r²SCAN+rVV10 by our DFT code.", "cubic_cell_side_angstrom": 14.74, "positions_angstrom": {"Ge": [[4.18, 6.38, 2.74], [0.7, 14.42, 11.57], [3.65, 3.66, 9.59], [8.32, 0.17, 3.67], [12.24, 14.7, 9.75], [8.33, 3.22, 13.2], [0.56, 5.39, 10.43], [7.65, 0.06, 6.96], [10.87, 12.47, 2.4], [13.53, 7.18, 13.03], [6.78, 14.01, 12.91], [14.32, 11.66, 3.01], [12.45, 10.09, 0.33], [10.14, 6.24, 6.1], [5.2, 7.81, 13.99], [9.8, 8.66, 8.22], [4.76, 9.84, 2.18], [1.74, 12.04, 9.56], [3.91, 7.0, 10.56], [11.83, 6.65, 10.55], [9.34, 2.97, 6.01], [1.76, 8.9, 3.67], [12.61, 4.27, 5.09], [3.48, 2.81, 2.89], [0.54, 3.17, 4.06], [3.71, 0.22, 11.12], [3.14, 11.95, 4.6], [13.13, 12.35, 7.95], [6.24, 0.85, 0.87], [10.89, 2.89, 11.39], [9.42, 11.87, 14.32], [8.12, 11.8, 7.95], [4.92, 12.15, 7.61]], "Se": [[13.71, 8.03, 0.48], [5.04, 1.68, 9.87], [8.64, 8.33, 6.21], [6.34, 0.08, 4.97], [11.24, 10.53, 13.15], [10.18, 1.07, 4.81], [4.15, 0.75, 1.91], [5.21, 4.34, 3.44], [1.33, 3.21, 9.77], [10.27, 1.13, 9.67], [12.6, 13.09, 3.96], [10.91, 13.72, 0.47], [6.5, 10.76, 6.52], [2.4, 1.89, 4.81], [0.09, 4.61, 5.89], [2.88, 9.83, 5.55], [5.73, 8.03, 3.42], [3.72, 6.32, 0.4], [8.05, 1.83, 1.99], [1.35, 13.14, 3.61], [8.45, 4.78, 4.88], [4.5, 4.88, 11.42], [0.43, 11.15, 7.84], [3.98, 4.47, 7.39], [1.87, 7.05, 9.34], [11.49, 5.95, 12.78], [13.48, 0.95, 11.57], [2.48, 9.72, 1.6], [6.58, 13.55, 8.82], [8.91, 10.38, 9.63], [6.18, 1.68, 13.32], [2.27, 0.9, 12.88], [12.11, 8.92, 7.76], [2.13, 6.6, 3.97], [11.42, 3.46, 7.05], [3.47, 13.53, 6.39], [14.16, 11.75, 0.66], [9.64, 6.76, 9.65], [7.72, 2.32, 7.65], [7.69, 4.94, 0.01], [8.56, 3.9, 11.02], [13.21, 5.12, 9.32], [0.9, 12.03, 11.8], [0.61, 5.61, 12.8], [10.18, 1.99, 13.68], [6.57, 13.31, 0.43], [3.77, 10.83, 9.23], [5.14, 11.9, 3.3], [8.69, 12.6, 3.35], [13.1, 2.37, 3.69], [12.12, 12.35, 10.08], [1.93, 14.49, 9.42], [4.9, 13.04, 11.75], [3.75, 8.63, 12.28], [9.56, 13.35, 6.9], [13.42, 14.68, 7.65], [14.19, 9.4, 3.83], [5.87, 9.95, 0.12], [10.97, 10.08, 2.21]], "Te": [[11.78, 6.39, 3.93], [5.68, 7.94, 8.97], [6.19, 5.69, 7.38], [8.93, 13.17, 11.93], [7.42, 6.8, 13.06], [13.32, 8.72, 10.93], [1.43, 3.77, 1.67], [11.85, 10.92, 6.17]]}}, "density": {"method": "The volume that VASP's r²SCAN+rVV10 gave after the learned potential's quench.", "known_error": "It was about 4% under the measured density in 32 chalcogenide glasses and films.", "g_per_cm3": 4.19}, "thermal_conductivity": {"method": "Calculated by the harmonic theory of Allen and Feldman, in r²SCAN+rVV10 without spin, by our plane-wave PAW DFT code. That relaxed the cell's atoms again at its volume, to 0.003 eV/Å, and found its force constants by perturbation theory, at 300 eV and Γ. They were interpolated to 4×4×4 wavevectors, with the long-ranged forces of the Born charges. A mode's diffusivity sums its couplings to the others by the heat flux, and we gave that sum's delta function a Gaussian's standard deviation of 0.4 meV, which is four spacings of the lower half of the modes. The modes have Bose–Einstein statistics, and the structure is frozen at every temperature. Anharmonicity, the long free paths of sound waves, any electrons' heat and a film's interfaces are left out.", "known_error": "It usually reads low, and it failed its check on changes. For about 35 chalcogenide glasses and films at room temperature, it gave a median of about 0.75 of the measured value, and 0.6 to 1.15 for eight in ten. Most bulk selenides read about 0.7, as did Ge₂Sb₂Te₅, the best-measured film, while one laboratory's films and two Te-rich glasses mostly read high. It followed the changes among bulk Ge–Ga–Se glasses, but among like tellurides it did worse than assuming none. Other temperatures are unchecked, and many such glasses soften or crystallise below 600 K.", "at_300_k_w_per_m_k": 0.139, "along_x_y_and_z_at_300_k_w_per_m_k": [0.171, 0.139, 0.108], "by_temperature_w_per_m_k": {"100 K": 0.123, "150 K": 0.132, "200 K": 0.136, "250 K": 0.138, "300 K": 0.139, "400 K": 0.141, "500 K": 0.141, "600 K": 0.142}}, "dielectric_response": {"method": "Perturbation theory in r²SCAN+rVV10 by our DFT code, on one shifted k-point, with the ions' part from the harmonic modes at Γ. One soft mode can dominate that part in a cell.", "known_error": "These weren't checked against measurements, and defect levels in a quenched cell's gap can inflate them. In 99 chalcogenide cells the electronic constant was a median 6% above that of a method in VASP, and the static one 9%.", "electronic_dielectric_constant": 6.77, "static_dielectric_constant": 9.89, "mean_born_charges_e": {"Ge": 2.38, "Se": -1.27, "Te": -0.47}}, "run_times": ["r²SCAN+rVV10 relaxation, perturbation theory with a field and Allen–Feldman sums in our DFT code (100 atoms): 1,213 s on 16 vCPUs (AMD EPYC)."]}